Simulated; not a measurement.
{"formula": "Li14Mn2Se9", "space_group": "P-3", "property": "refractive index and optical absorption", "method": {"name": "r²SCAN by independent particles, moved to HSE06's gap, without excitons, local fields, phonons or spin–orbit coupling", "program": "dft", "known_error": "We have no test on magnets, and in our tests on 54 other crystals with direct gaps over 1.2 eV, it missed the refractive index measured below the gap by 3% on average."}, "notes": ["In a magnet one shift for all transitions is crude, and those within an ion's own shell, which colour many such crystals, are missing.", "The onsets share the error of HSE06's gap. In our tests on eight chalcogenides of divalent manganese, HSE06 missed the measured gap by 0.3 eV on average, and was about 1 eV too narrow in the one oxide.", "The remaining notes are on the crystal's structure and ground state.", "r²SCAN can choose the wrong magnetic order, or give one to a crystal that really has none."], "caution": "Some of these results are doubtful; see the notes after them.", "structure": {"cell": {"a": 7.396, "c": 10.37}, "sites": [["Li", "2c", 0, 0, 0.2503], ["Li", "6g", 0.0179, 0.3442, 0.0884], ["Li", "6g", 0.0332, 0.6745, 0.4109], ["Mn", "2d", "1/3", "2/3", 0.7453], ["Se", "1a", 0, 0, 0], ["Se", "2d", "1/3", "2/3", 0.9882], ["Se", "6g", 0.0236, 0.6867, 0.6621]], "relaxed_in": "r²SCAN", "starting_structure": "a calculated one from the Alexandria database"}, "values": {"refractive_index_at_long_wavelengths": 2.04, "electronic_permittivity": 4.15, "refractive_index_at_589_nm": 2.11, "birefringence_at_long_wavelengths": 0.006, "birefringence_at_589_nm": 0.007, "abbe_number": 20, "onset_of_direct_absorption_at_1_per_μm_eV": 3.87, "onset_above_band_gap_eV": 0.32, "onset_of_direct_absorption_at_10_per_μm_eV": 4.65, "direct_absorption_at_589_nm_per_μm": 0, "efficiency_of_an_ideal_solar_cell_0.5_μm_thick_by_direct_absorption_percent": 0.2}, "ground_state": {"method": "r²SCAN", "program": "dft", "energy_above_hull_meV_per_atom": 11, "magnetic_order": "antiferromagnetic"}, "notes_on_the_results": {"notes": ["Every transition is moved up by 0.78 eV, which makes the least direct gap 3.64 eV, as in HSE06. The band gap in HSE06 is 3.54 eV, and without phonons nothing is absorbed between the two.", "The transition across r²SCAN's least direct gap is forbidden or nearly so: its Kane energy 2|p|²/m is under 0.01 eV. The first transition at that point whose mean Kane energy is 1 eV or more lies 1.20 eV higher.", "The polarisations' onsets lie close together: their spread, from where one reaches 1 per μm to where all do, is 0.07 eV.", "Up to 11 eV, the mean ε₂, smoothed by 0.1 eV, has peaks of 4.2 at 5.4 eV and 8.6 at 7.3 eV.", "The order of its spins splits polarisations that the given structure makes alike, so the spread of the onsets is unsure, and the birefringence may owe something to that order.", "The remaining notes are on the crystal's structure and ground state.", "Without a U, the gap in r²SCAN of a compound with moments on an open d shell can be several times too narrow."]}, "run_times": {"this_property": ["HSE06 single point with band energies (50 atoms, 8 k-points, bands at 5 k-points, spin-polarised): 3.4 min on 32 vCPUs (Intel Xeon).", "r²SCAN single point with independent-particle optics (50 atoms, 48 k-points, 425 bands, k·p interpolation between the k-points, spin-polarised): 8.2 min on 16 vCPUs (Intel Xeon).", "r²SCAN single point with independent-particle optics (50 atoms, 48 k-points, 1 k-point for the optics, 109 empty bands, spin-polarised): 69 s on 16 vCPUs (AMD EPYC).", "Together these used 4.3 vCPU-hours."]}}